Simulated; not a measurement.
{"property": "core-level binding energies and their shifts (XPS)", "surface": "bare NiAl(110)", "species": "BuSH (butanethiol), adsorbed whole. Its S is bonded to 1 Ni of the surface.", "structure_from": "r²SCAN+rVV10 in our DFT code relaxed it, after a search with a learned potential. It's the lowest structure found in which the adsorbate stays whole, and its reactions, which may lead lower, weren't searched for. In that functional it lies at -0.97 eV from the clean slab and the free adsorbate.", "series": ["Core levels after adsorption of H2S and the thiols, RSH, on bare NiAl(110), changing the group R", "Core levels after adsorption of BuSH on bare silicides and aluminides, changing the compound"], "slab": "The slab was cut from the bulk crystal, with 4 atomic layers. The lowest 2 are held at the bulk's places. Here its cell has 32 Ni, 32 Al, 4 C, S and 10 H in all, on 0.92 nm², which makes 1.08 of the added species per nm².", "definition": "A binding energy is the energy that takes one electron out of that atom's core shell, with the other electrons relaxed and the nuclei held, as in the main line of an X-ray photoelectron spectrum (XPS). It counts from the Fermi level. For a shift from a gas, the clean face's work function is added. A shift is this line less the other, so that a positive one is a higher binding energy. Its initial-state part is the change in the depth of the shell's Kohn–Sham level without a hole, and its final-state part is the rest, which is negative where the hole is better screened. Satellites, multiplets and vibrations are left out.", "method": "Plane-wave PAW DFT in VASP 6.6.1, in r²SCAN, RPBE and PBEsol, all on that one structure, with a cutoff of 450 eV, real-space projectors, Gaussian smearing of 0.15 eV, a Γ-centred 3×3 mesh, and the Coulomb kernel cut off across the vacuum. The PAW files are Ni, Al_GW, C, S_GW and H. Each energy is the difference of two self-consistent total energies, with and without the hole (ΔSCF). The hole is spherical and has no spin, and the rest of the core is frozen. The runs have no spin. The electron goes to the Fermi level. Our own classical correction, for a charge and its mirror image with the calculated dipole, takes out the repulsion of the hole's periodic images. Charges are Bader's, from critic2, and count the hole's own. They're only a rough guide to a shift, since a hole makes its atom's basin swell, and the border between two atoms of one element moves easily. So a species' gain of Bader electrons overstates what the hole draws from the slab, most of all where its atom is bonded to the surface. A bond here is a distance within about 0.4 Å of the sum of two covalent radii.", "scale": "The calculation gives only differences, so each functional is made to match one measured line of each element, which no shift depends on: S 2p3/2 at 170.2 eV in H2S gas (as given by Jolly, 1980); C 1s at 290.84 eV in CH4 gas (as given by Wang and Chong, 2025); Ni 2p3/2 at 852.8 eV from the Fermi level in NiAl (as given by Hsu et al., 1988); Al 2p3/2 at 72.7 eV from the Fermi level in aluminium (as given by Preobrajenski et al., 2021).", "known_errors": "Our lab check was on faces of metals, clean and with atoms or small molecules. r²SCAN missed 19 measured shifts of the substrate's own top atoms by 0.07 eV on average, or 20% of their mean size (RPBE by 0.06 eV and PBEsol by 0.06 eV), and by 0.1 at most, and had the right sign in 15 of the 15 of 0.2 eV or more. It missed 34 binding energies by 0.20 eV on average, or 0.05% (RPBE by 0.26 eV and PBEsol by 0.27 eV), and by 0.7 at most. In a change of those from one species or surface to another it missed by 0.29 eV, or 23% of the changes' mean size. That met our own marks. It had no case like this one, with such a species on this sort of substrate, so these values' errors may be larger. The scale of Al is set in a metallic crystal, and carries over to other materials less well. On such scales r²SCAN's binding energies of gases were off from measurements by -0.1 to +0.1 eV for Sn, -1.2 to -0.3 eV for Ti, -1.1 to -0.3 eV for Cr, +0.3 to +0.4 eV for Fe and +0.2 to +0.9 eV for Co (at most 0.3%), and no other element was tested. A distance between such a line and another element's has that error too, and shifts between like compounds should be surer. On the molecules by which we chose the PAW files, r²SCAN's shifts differed on average from those of all-electron PySCF, whose whole core relaxes, by 0.29 eV for S (6%; 6 molecules; 0.05 eV in the final-state part alone), 0.05 eV for C (1%; 10 molecules; 0.03 eV in the final-state part alone), 0.08 eV for Ni (8%; 3 molecules; 0.23 eV in the final-state part alone) and 0.15 eV for Al (6%; 6 molecules; 0.09 eV in the final-state part alone). In tests on Al, Cu or Ru, a line moved by 0.02 eV on average and 0.07 at most with the holes twice as far apart, at the same coverage (6 holes, in PBEsol); by 0.01 eV on average and 0.02 at most with a finer k-mesh (6 holes, in PBEsol); by 0.04 eV on average and 0.14 at most with a cutoff of 600 eV and exact projectors (6 holes, in r²SCAN). At the top of a tall species the holes' distance moved one by 0.11 eV. No thicker slab of a metal was tested. No shift of a surface species from a free molecule was checked against measurements, and such a one also has the error of the face's vacuum level. The lines are for this coverage, and include the field of the species in the other cells. In three PBEsol tests outside metals, a quarter of the coverage moved a line by 0.14 to 0.37 eV, or 14 to 27% of the species' change to the vacuum level. A line also depends on its structure: bonds 0.02 Å shorter moved one molecule's Hf 4f by 0.22 eV.", "substrate": {"about": "Its own lines are of a hole in a supercell of 128 atoms of the bulk crystal, at the slab's calculated lattice. The scales' crystals have lattices of their own, so even a pure metal's line can differ a little from the one that sets its scale.", "binding_energy_eV": {"Ni 2p3/2": {"r²SCAN": 852.87, "RPBE": 852.87, "PBEsol": 852.87}, "Al 2p3/2": {"r²SCAN": 72.42, "RPBE": 72.48, "PBEsol": 72.46}}, "clean_face's_work_function_eV": {"r²SCAN": 4.83, "RPBE": 4.62, "PBEsol": 4.81}, "work_function_with_the_species_in_r²SCAN_eV": 3.82}, "lines": [{"line": "S 2p3/2", "atom": "S1", "which_is": "S in BuSH, bonded to H and C, and to Ni of the surface", "atoms_like_it_with_itself": 1, "bond_lengths_ang": {"H": [1.35], "C": [1.84], "surface Ni": [2.24]}, "height_over_the_clean_face's_outermost_heavy_atom_ang": 2.3, "binding_energy_eV": {"r²SCAN": 163.64, "RPBE": 163.63, "PBEsol": 163.62}, "shifts": [{"from": "free BuSH's S bonded to H and C", "eV": {"r²SCAN": -0.57, "RPBE": -0.78, "PBEsol": -0.65}, "initial-state_part_in_r²SCAN_eV": 2.36, "final-state_part_in_r²SCAN_eV": -2.93}], "in_r²SCAN": {"bader_charge_without_and_with_the_hole_e": [0.01, -0.15], "species'_gain_of_bader_electrons_with_the_hole": 0.62, "correction_for_the_hole's_images_already_included_eV": -0.02}}, {"line": "C 1s", "atom": "C2", "which_is": "C in BuSH, bonded to 2 H, C and S", "atoms_like_it_with_itself": 1, "bond_lengths_ang": {"H": [1.09, 1.1], "C": [1.52], "S": [1.84]}, "height_over_the_clean_face's_outermost_heavy_atom_ang": 3.2, "binding_energy_eV": {"r²SCAN": 285.24, "RPBE": 285.21, "PBEsol": 285.23}, "shifts": [{"from": "free BuSH's C bonded to 2 H, C and S", "eV": {"r²SCAN": -1.21, "RPBE": -1.38, "PBEsol": -1.28}, "initial-state_part_in_r²SCAN_eV": 1.24, "final-state_part_in_r²SCAN_eV": -2.45}], "in_r²SCAN": {"bader_charge_without_and_with_the_hole_e": [-0.13, -1.07], "species'_gain_of_bader_electrons_with_the_hole": 0.6, "correction_for_the_hole's_images_already_included_eV": -0.06}}, {"line": "C 1s", "atom": "C3", "which_is": "C in BuSH, bonded to 2 H and 2 C", "atoms_like_it_with_itself": 2, "bond_lengths_ang": {"H": [1.1, 1.1], "C": [1.52, 1.52]}, "height_over_the_clean_face's_outermost_heavy_atom_ang": 3.9, "doubt": "With a hole in every cell the work function is under 2 eV, so the species probably draws too many electrons. In one such test, putting the holes twice as far apart cut those by 30%, and the line by 0.11 eV.", "binding_energy_eV": {"r²SCAN": 285.13, "RPBE": 285.19, "PBEsol": 285.13}, "shifts": [{"from": "free BuSH's C bonded to 2 H and 2 C (the mean of 2 such atoms, at 290.67 eV in r²SCAN)", "eV": {"r²SCAN": -0.71, "RPBE": -0.82, "PBEsol": -0.78}, "initial-state_part_in_r²SCAN_eV": 0.82, "final-state_part_in_r²SCAN_eV": -1.53}], "in_r²SCAN": {"bader_charge_without_and_with_the_hole_e": [0.04, -1.07], "species'_gain_of_bader_electrons_with_the_hole": 0.37, "range_of_the_like_atoms'_initial-state_shifts_from_this_one_eV": [0.0, 0.19], "correction_for_the_hole's_images_already_included_eV": -0.23}}, {"line": "C 1s", "atom": "C4", "which_is": "C in BuSH, bonded to 3 H and C", "atoms_like_it_with_itself": 1, "bond_lengths_ang": {"H": [1.09, 1.09, 1.09], "C": [1.52]}, "height_over_the_clean_face's_outermost_heavy_atom_ang": 4.0, "doubt": "With a hole in every cell the work function is under 2 eV, so the species probably draws too many electrons. In one such test, putting the holes twice as far apart cut those by 30%, and the line by 0.11 eV.", "binding_energy_eV": {"r²SCAN": 284.96, "RPBE": 285.07, "PBEsol": 284.95}, "shifts": [{"from": "free BuSH's C bonded to 3 H and C", "eV": {"r²SCAN": -0.86, "RPBE": -0.92, "PBEsol": -0.91}, "initial-state_part_in_r²SCAN_eV": 0.67, "final-state_part_in_r²SCAN_eV": -1.53}], "in_r²SCAN": {"bader_charge_without_and_with_the_hole_e": [0.04, -1.1], "species'_gain_of_bader_electrons_with_the_hole": 0.34, "correction_for_the_hole's_images_already_included_eV": -0.27}}, {"line": "Ni 2p3/2", "atom": "Ni5", "which_is": "surface Ni bonded to 6 Al and 4 Ni, and to S of the species", "atoms_like_it_with_itself": 1, "bond_lengths_ang": {"Al": [2.51, 2.51, 2.53, 2.53, 2.54, 2.54], "Ni": [2.91, 2.91, 2.95, 2.96], "species S": [2.24]}, "height_over_the_clean_face's_outermost_heavy_atom_ang": 0.1, "binding_energy_eV": {"r²SCAN": 852.8, "RPBE": 852.78, "PBEsol": 852.78}, "shifts": [{"from": "the substrate's own line", "eV": {"r²SCAN": -0.07, "RPBE": -0.09, "PBEsol": -0.09}, "initial-state_part_in_r²SCAN_eV": 0.07, "final-state_part_in_r²SCAN_eV": -0.14}], "in_r²SCAN": {"bader_charge_without_and_with_the_hole_e": [-1.2, -0.46], "correction_for_the_hole's_images_already_included_eV": 0.0}}], "agreement_of_the_functionals": {"shifts_whose_sign_they_agree_on": 4, "shifts_whose_sign_they_disagree_on": 0, "other_shifts_within_0.1_eV_of_zero_in_one_or_more": 1, "their_mean_span": "0.11 eV, or 16% of the shifts' mean size"}, "clean_face's_top_atoms'_binding_energies_in_r²SCAN_eV": ["Ni bonded to 6 Al and 4 Ni, 0.2 Å deep: 852.50", "Ni bonded to 8 Al and 6 Ni, 2.1 Å deep: 852.83"], "structure": {"about": "In Å, with z along the outward normal. The atoms with lines are numbered, and the rest of the species and the slab's nearest atoms follow.", "cell_ang": [[11.43, 0.0, 0.0], [-5.715, 8.082, 0.0], [0.0, 0.0, 21.0]], "atoms": ["S1 0.00 0.00 0.00", "C2 1.16 1.09 0.93", "C3 3.57 1.43 1.55", "C4 4.95 0.79 1.66", "Ni5 0.18 0.08 -2.24", "C 2.53 0.45 1.03", "H 4.94 -0.05 2.36", "H 5.28 0.41 0.69", "H 5.69 1.51 2.01", "H 3.62 2.29 0.88", "H 3.26 1.82 2.53", "H 2.85 0.11 0.03", "H 2.48 -0.45 1.66", "H 1.20 2.05 0.41", "H 0.71 1.24 1.91", "H -1.13 0.67 0.32", "Al -1.28 2.12 -2.36", "Al 1.64 2.11 -2.37", "Ni 3.08 0.07 -2.49", "Al 1.65 -1.98 -2.34", "Al -1.28 -1.98 -2.35", "Al -1.22 0.06 -4.35", "Al 1.59 0.06 -4.35", "Ni -2.72 0.06 -2.50", "Ni 0.18 2.08 -4.40", "Ni 0.18 -1.95 -4.39", "Ni 5.90 0.07 -2.48", "Al 4.48 2.10 -2.31", "Al 4.48 -1.97 -2.30"]}, "run_times": ["the ground state of a slab in VASP, in PBEsol and then RPBE and then r²SCAN (79 atoms): 825 s on 16 vCPUs (AMD EPYC).", "a core hole of a slab in VASP, in PBEsol and then RPBE and then r²SCAN, 5 runs (79 atoms): 1,221 to 1,959 s each on 16 vCPUs (AMD EPYC, Intel Xeon)."]}